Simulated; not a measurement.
{"formula": "Ca5Al2N4", "space_group": "Cmce", "property": "electric field gradients and quadrupole couplings", "method": {"name": "r²SCAN", "program": "dft", "known_error": "In our tests on 74 crystals, none a known magnet or with a U, 83 quadrupole couplings lay typically 10% from the measured ones, but small ones can be far off, and in four salts with nearly degenerate d orbitals Fe's Mössbauer splittings were mostly 1.6 to 3 times too large."}, "notes": ["The gradients are for atoms at rest. Vzz is the tensor's principal value of largest size. A coupling is the size of eQVzz/h, for the isotope's tabulated quadrupole moment Q (Stone, IAEA, INDC(NDS)-0833, 2021). A site's number counts its element's sites in the structure's order.", "The gradients are those of the magnetic state, whose order, uneven filling of the orbitals or slight distortion can give a site a gradient or an asymmetry that the structure's symmetry forbids. Where it makes a site's atoms differ, the largest is given. An NQR line leaves out the hyperfine field of that order, which would split it.", "The remaining notes are on the crystal's structure and ground state.", "r²SCAN can give a metal moments that are too large, or that the real one lacks, and can choose the wrong order."], "caution": "Some of these results are doubtful; see the notes after them.", "values": {"sites": {"Ca1": {"Vzz_1e21_V_per_m2": 8.22, "asymmetry": 0.53, "isotope": "43Ca", "quadrupole_coupling_size_MHz": 8.11, "highest_NQR_line_MHz": 1.69}, "Ca2": {"Vzz_1e21_V_per_m2": 5.63, "asymmetry": 0.14, "isotope": "43Ca", "quadrupole_coupling_size_MHz": 5.55, "highest_NQR_line_MHz": 1.19}, "Ca3": {"Vzz_1e21_V_per_m2": -4.49, "asymmetry": 0.18, "isotope": "43Ca", "quadrupole_coupling_size_MHz": 4.43, "highest_NQR_line_MHz": 0.946}, "Al": {"Vzz_1e21_V_per_m2": 4.63, "asymmetry": 0.65, "Vzz_axis": "along a", "isotope": "27Al", "quadrupole_coupling_size_MHz": 16.4, "highest_NQR_line_MHz": 4.6}, "N1": {"Vzz_1e21_V_per_m2": -1.19, "asymmetry": 0.04, "isotope": "14N", "quadrupole_coupling_size_MHz": 0.588, "highest_NQR_line_MHz": 0.447}, "N2": {"Vzz_1e21_V_per_m2": -0.84, "asymmetry": 0.98, "isotope": "14N", "quadrupole_coupling_size_MHz": 0.417, "highest_NQR_line_MHz": 0.415}}}, "structure": {"cell": {"a": 4.848, "b": 11.107, "c": 14.408}, "sites": [["Ca", "4a", 0, 0, 0], ["Ca", "8f", 0, 0.1152, 0.3271], ["Ca", "8f", 0, 0.2285, 0.5794], ["Al", "8f", 0, 0.0902, 0.8141], ["N", "8f", 0, 0.0752, 0.1579], ["N", "8f", 0, 0.1933, 0.9163]], "relaxed_in": "r²SCAN", "starting_structure": "a guess, made by putting other elements into another crystal's structure, and relaxing or resizing it with learned potentials"}, "ground_state": {"method": "r²SCAN", "program": "dft", "energy_above_hull_meV_per_atom": 41, "magnetic_order": "ferromagnetic", "kind_of_order_is_decided_in_this_method": false}, "notes_on_the_results": {"notes": ["By Löwdin's projections, Al's p orbital along the axis of Vzz holds 0.66 electrons, and the two across it 0.61 each on average. These counts move charge from anions to cations, so they compare only between sites with like neighbours, and to about 0.03 electron. In our tests an imbalance of under 0.2 electron followed the gradient poorly.", "At Ca1, Ca2, Ca3, N1 and N2, a coarser mesh of k-points may change the gradient by up to a quarter, or by 0.04 × 10²¹ V/m² where it is small.", "Where the asymmetry is near 1, Vzz's sign and axis say little.", "The remaining notes are on the crystal's structure and ground state.", "The magnetic order is undecided, since a rougher run with opposed spins, which are slight within the atomic spheres, ended near or below parallel spins and wasn't followed up."]}, "run_times": {"this_property": ["r²SCAN single point with electric field gradients, 2 runs (22 atoms, spin-polarised): 48 s (240 k-points) and 95 s (640 k-points) on 16 vCPUs (AMD EPYC).", "r²SCAN single point (22 atoms, 240 k-points, spin-polarised): 59 s on 16 vCPUs (AMD EPYC).", "Together these used 54 vCPU-minutes."]}}